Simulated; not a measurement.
{"formula": "Cs2BaPu2O7", "space_group": "I4/mmm", "property": "magnetic ground state among collinear orders", "method": {"name": "r²SCAN", "program": "dft", "known_error": "On compounds of Ce, Yb and the actinides in our tests, it told rightly whether a magnet has a net moment or is an antiferromagnet in 29 of 41, and gave moments to 30 of 43 that have no magnetic order."}, "notes": ["The moments are spins alone, and a site's is that within a sphere whose radius is about 0.4 of its atom's shortest bond.", "A label such as O2 counts that element's sites, in the structure's order.", "The values with spin–orbit coupling rest on a further run, with no atom moved and the spins started along c. All the others leave it out. A small change in an actinide's spin doesn't show that the coupling matters little.", "A partly filled 5f shell has several states in r²SCAN, and a calculation can end in one that is up to 0.1 eV per atom above the lowest, with another gap and another ranking of the magnetic orders.", "The moments on plutonium are the spins alone, without the orbital moment, which opposes the spin and is usually as large or larger. The real moments on plutonium, and their order, may be quite different, or they may vanish.", "The fillings of the 5f orbitals in these states weren't compared, so some of the difference between them may not be a coupling of the spins.", "r²SCAN puts the filled 5f levels of plutonium too high and the empty ones too low, so the real gap may be much wider than r²SCAN's, as it was by 1.5 to 2 eV in our tests of three dioxides.", "With spin–orbit coupling a gap in r²SCAN is usually too narrow, so it needn't be nearer the real one than the gap without."], "caution": "Some of these results are doubtful; see the notes after them.", "values": {"magnetic_order": "antiferromagnetic", "kind_of_order_is_decided_in_this_method": true, "net_moment_μB_per_formula_unit": 0.0, "site_moments_μB": {"Pu": [2.62, -2.62], "O2": [0.09, -0.09], "O3": [0.05, -0.05, 0.0]}, "with_spin_orbit": {"sizes_of_spin_moments_μB": {"Pu": 2.42}}, "without_it_on_the_same_k_points": {"sizes_of_spin_moments_μB": {"Pu": 2.62}}, "list_of_orders_from_another_structure_or_filling": [{"order": "the ground state's order (spins opposed in all of the Pu–Pu pairs at 4.29 Å, half at 4.38 Å and half at 8.08 Å)", "energy_meV_per_magnetic_atom": -78}, {"order": "spins opposed in all of the Pu–Pu pairs at 4.29 Å, none at 4.38 Å and all at 8.08 Å", "energy_meV_per_magnetic_atom": -12.4}, {"order": "spins opposed in none of the Pu–Pu pairs at 4.29 Å, none at 4.38 Å and all at 8.08 Å", "energy_meV_per_magnetic_atom": 0.0}, {"order": "parallel spins", "energy_meV_per_magnetic_atom": 0}, {"order": "spins opposed in all of the Pu–Pu pairs at 4.29 Å, all at 4.38 Å and half at 8.08 Å", "energy_meV_per_magnetic_atom": 8.1}]}, "structure": {"cell": {"a": 4.376, "c": 23.545}, "sites": [["Cs", "4e", 0, 0, 0.1914], ["Ba", "2a", 0, 0, 0], ["Pu", "4e", 0, 0, 0.4088], ["O", "2b", 0, 0, 0.5], ["O", "4e", 0, 0, 0.3254], ["O", "8g", 0, 0.5, 0.0833]], "relaxed_in": "r²SCAN", "starting_structure": "a calculated one from the Alexandria database"}, "ground_state": {"method": "r²SCAN", "program": "dft", "energy_above_hull_meV_per_atom": 0}, "notes_on_the_results": {"notes": ["By their coarse meshes of k-points, the list's energies can be several meV off.", "The runs in the list of orders had another structure, spin state or filling of the orbitals than the ground state, so their energies don't measure the coupling of its spins.", "Spins are opposed in all of the Pu–Pu pairs at 4.30 Å and in half at 4.38 Å. The pairs that O bridges at over 140° are Pu–O–Pu at 4.30 Å (180°), all opposed; and Pu–O–Pu at 4.38 Å (170°), half opposed.", "This is the lowest state found from 19 collinear starts. The list's distances and energies, per Pu, are from rougher runs with fewer k-points, on one structure close to the final one. With the two compared states relaxed and with the full k-points, this state lies 81 meV per Pu below parallel spins. The list leaves out further states, from +19.8 up.", "Parallel spins gain 133 meV per Pu on leaving the crystal's symmetry, under which the electrons share a degenerate level's orbitals equally. That comes from filling some of those orbitals rather than others, together with the distortion, and mostly from the filling if the atoms hardly move. The comparison of the orders allows for it.", "Spin–orbit coupling, which the search of orders leaves out, splits an f shell's levels by itself, so the real crystal may gain nothing by distorting.", "A distortion to a lower symmetry strains the crystal by up to 0.2% and shifts atoms by up to 0.03 Å, which is averaged out in the structure that is given."]}}